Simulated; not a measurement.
{"formula": "ZrIr3Al2", "space_group": "P4/mmm", "property": "relaxed structure and formation energy", "method": {"name": "r²SCAN", "program": "our DFT code", "known_error": "On alloys and other crystals with few anions or none in our tests, it missed measured formation enthalpies by 0.05 eV per atom and volumes by 1.5% on average. Its competing phases and elements may have used any of our builds. Put on one zero, their energies agreed within 0.13 meV per atom in nine of ten, but about one magnetic run in fifty ended in another state."}, "notes": ["A learned potential took the relaxation's first steps, and DFT finished it. No distortion of lower symmetry was looked for, except any that an order of spins or orbitals brings, so the crystal may be unstable against one.", "The values with spin–orbit coupling rest on a further run, with no atom moved. All the others leave it out. In our tests on six compounds, our DFT code and VASP differed by 0.01 eV per atom on average in the coupling's effect on the formation energy.", "The hull is built from a list of measured and predicted phases of these elements, in the same method. Most of those were relaxed by a learned potential and then loosely by DFT, which in a few left the potential's cell as it was.", "In our tests the cohesive energies of 22 transition metals missed by 0.4 eV per atom on average, and a compound carries its elements' errors in proportion.", "The states at the Fermi level are averaged over about 0.1 eV.", "A label such as Ir1 counts that element's sites, in the structure's order.", "The formation energy is relative to ω-Zr (lower in r²SCAN than its usual form), fcc Ir and fcc Al.", "Our list of phases has no other structure of this formula, so none was compared."], "structure": {"cell": {"a": 2.978, "c": 10.005}, "sites": [["Zr", "1a", 0, 0, 0], ["Ir", "1d", 0.5, 0.5, 0.5], ["Ir", "2h", 0.5, 0.5, 0.196], ["Al", "2g", 0, 0, 0.3452]], "relaxed_in": "r²SCAN", "before_relaxation": {"source": "a calculated one from the Alexandria database", "space_group": "P4/mmm", "cell": {"a": 2.999, "c": 10.076}, "sites": [["Zr", "1a", 0, 0, 0], ["Ir", "1d", 0.5, 0.5, 0.5], ["Ir", "2h", 0.5, 0.5, 0.1948], ["Al", "2g", 0, 0, 0.3449]]}}, "values": {"formation_energy_eV_per_atom": -1.019, "energy_above_hull_meV_per_atom": 10, "cohesive_energy_eV_per_atom": 6.73, "band_gap_eV": 0.0, "states_at_fermi_level_per_eV_per_atom": 0.27, "unenhanced_sommerfeld_coefficient_mJ_per_K2_per_mol_of_atoms": 0.65, "density_g_per_cm3": 13.5, "volume_Å3_per_atom": 14.79, "magnetic_order": "none", "formation_energy_with_spin_orbit_eV_per_atom": -0.998, "band_gap_with_spin_orbit_eV": 0.0, "states_at_fermi_level_with_spin_orbit_per_eV_per_atom": 0.29, "dimensions_of_bonding": 3, "is_polar": false, "nearest_neighbours_Å": {"Ir–Al": 2.58, "Zr–Ir": 2.88}, "neighbours": {"Zr": "8 Ir at 2.88 Å and 4 Zr at 2.98 Å [cuboctahedron]", "Ir1": "8 Al at 2.61 Å and 6 Ir (4 at 2.98 and 2 at 3.04 Å)", "Ir2": "4 Al at 2.58 Å, 4 Zr at 2.88 Å and 5 Ir (4 at 2.98 and 1 at 3.04 Å)", "Al": "8 Ir (4 at 2.58 and 4 at 2.61 Å) and 4 Al at 2.98 Å"}, "shortest_distances_of_other_pairs_Å": {"Zr–Al": 3.45}, "lowest_mixture_of_other_formulas": [{"formula": "ZrIr5Al4", "space_group": "P4/mmm", "share_of_atoms": 0.833, "formation_energy_eV_per_atom": -1.04, "structure_is_from": "Alexandria"}, {"formula": "ZrIr", "space_group": "Cmcm", "share_of_atoms": 0.167, "formation_energy_eV_per_atom": -0.972, "structure_is_from": "the Materials Project"}], "energy_above_that_mixture_meV_per_atom": 10}, "notes_on_the_results": {"notes": ["The relaxed crystal is itself among the listed phases, one from Alexandria.", "No lower state came from starting with parallel or opposed spins."]}, "run_times": {"relaxation_and_ground_state": ["The learned potential PET-MAD, first guess at the structure, which DFT may not use (6 atoms): 11 s on 4 vCPUs (AMD EPYC).", "Our DFT code, r²SCAN single point, 11 runs: from 5 s (6 atoms, 392 k-points, light settings) to 21 s (12 atoms, 200 k-points, spin-polarised, light settings) on 4 vCPUs (AMD EPYC), summing to 2.0 min.", "Our DFT code, r²SCAN relaxation (6 atoms, 432 k-points, 6 steps): 14 s on 4 vCPUs (AMD EPYC).", "Our DFT code, r²SCAN relaxation (6 atoms, 972 k-points, 4 steps): 7 s on 16 vCPUs (AMD EPYC).", "Our DFT code, r²SCAN single point with band energies (6 atoms, 484 k-points, bands at 241 k-points): 10 s on 4 vCPUs (AMD EPYC).", "Our DFT code, r²SCAN single point with density of states (6 atoms, 200 k-points, 1,600-point k-mesh for the density of states): 14 s on 4 vCPUs (AMD EPYC).", "Our DFT code, r²SCAN+SOC single point with density of states (6 atoms, 200 k-points, 1,600-point k-mesh for the density of states): 11 s on 16 vCPUs (AMD EPYC).", "Together these used 16 vCPU-minutes."]}}